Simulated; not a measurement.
{"title": "Diffusion of Rh through Ti, by vacancies", "series": ["Guests in Ti, on the host's site", "Rh in elemental metals, on the host's site"], "method": "Plane-wave PAW DFT in our DFT code, in a neutral periodic cell of the ideal crystal, of fixed size, at 0 K, with no zero-point energy or spin–orbit coupling. The learned potential PET-OMat-S 1.0 proposed starting structures, and gives none of the values. r²SCAN relaxed them with quicker settings: a 2×2×2 k-mesh, a smearing of 0.2 eV, coarser grids, larger cores for a host's late metals, and plane waves that fade out around 390 eV. r²SCAN's energies are single points at those structures, on a 6×6×5 mesh (interpolated from a coarser one) with that cutoff at 450 eV and a search for lower electronic and magnetic states, and are extrapolated from a smearing of 0.1 eV to none. PBEsol, RPBE and optB86b-vdW gave single points on the coarse mesh, with spin only where r²SCAN has moments and with those structures stretched to each one's own lattice, and take r²SCAN's correction for the mesh.", "search": "The potential found 7 forms and tried 36 paths between them. r²SCAN then made 16 relaxations, screened the saddles that could matter by single points, and made 9 climbing-image elastic bands, from bent starts. No saddle's vibrations were calculated. The search allows one vacancy, within 5.2 Å of the guest, and at most one host atom on a wrong site, so it leaves out clusters of vacancies. This is diffusion through the perfect lattice, while in a real film grain boundaries are often much faster.", "definitions": "The migration barrier is the highest saddle of the lowest path found on which the guest can travel without end, over the defect's lowest form. The pair has to travel as a whole, so the vacancy must also get round the guest, or leave it and come back. A binding energy is positive where the two attract. The activation energies are the highest saddle over the lone guest on its site, with and without the cost of making the vacancy, and hold at low temperature while few guests are paired. But where a vacancy costs less than the binding energy, most guests on these sites are paired in equilibrium, so the one with equilibrium vacancies counts from the pair, and equals the migration barrier. Clusters aren't allowed for. A guest that prefers another sort of site has to pay that difference too. A removed host atom joins the host. A relaxation volume is by how much the defect would swell the crystal at a fixed shape (which the bulk modulus also assumes), and directions are on the conventional cell's three axes.", "known_errors": "Against measurements, the main method's activation energies were 7% off on average (0.23 eV, and at worst 32% too low, for Pt in Pt) for self-diffusion in 9 metals, and 6% off on average (0.22 eV, and at worst 17% too high, for Al in Zr) for 14 solutes in Ni, W, Ti and Zr. Differences between guests in one host were off by 0.28 eV, which is 74% of their mean size, and 10 of the 11 over 0.3 eV had the right sign. That misses our mark for the differences. The barrier wasn't checked apart from the other terms. In tests, a final mesh 1.6 times as dense moved 9 barriers by 0.01 eV on average (0.4% of their size, and 0.03 eV at most), and 21 vacancies' formation energies by 0.03 eV on average (1.4% of their size, and 0.13 eV at most). Cells of twice the size moved 14 barriers by 0.09 eV on average (3.0% of their size, and 0.39 eV at most), and 12 vacancies' formation energies by 0.07 eV on average (2.3% of their size, and 0.29 eV at most). VASP in our DFT code's place moved 7 barriers by 0.01 eV on average (0.3% of their size, and 0.02 eV at most), and 4 vacancies' formation energies by 0.01 eV on average (0.3% of their size, and 0.02 eV at most). The search can miss a lower path or form. Of 53 routes that a test searched again, twice as hard and with other potentials, 4 ended with a saddle or a resting form over 0.1 eV lower, and 2 with one that much higher, by up to 23% of the barrier. Binding energies are less sure in proportion. The denser mesh moved 7 of them by 0.03 eV on average (9% of their size, and 0.06 eV at most), and the larger cells moved 10 by 0.04 eV (10%, and 0.14 eV at most).", "doubts": ["Some of these results are doubtful; see the notes after them."], "host": {"name": "Ti", "structure": "hexagonal close-packed", "space_group": "P6_3/mmc (194)", "r²SCAN lattice constants, Å": [2.936, 2.936, 4.639], "r²SCAN bulk modulus, GPa": 117, "supercell": "96 sites, at least 11.74 Å from their images"}, "values": {"migration barrier, eV": {"r²SCAN": 0.75, "PBEsol": 0.71, "RPBE": 0.62, "optB86b-vdW": 0.67}, "vacancy's formation energy, eV": {"r²SCAN": 2.34, "PBEsol": 2.22, "RPBE": 2.08, "optB86b-vdW": 2.18}, "activation energy with equilibrium vacancies, eV": {"r²SCAN": 2.83, "PBEsol": 2.72, "RPBE": 2.53, "optB86b-vdW": 2.65}, "binding energy of the lowest pair, eV": {"r²SCAN": 0.26, "PBEsol": 0.2, "RPBE": 0.18, "optB86b-vdW": 0.19}, "activation energy at a fixed concentration of vacancies, eV": {"r²SCAN": 0.49, "PBEsol": 0.5, "RPBE": 0.44, "optB86b-vdW": 0.47}, "r²SCAN binding energy of a pair 5.09 Å apart, partly with the quicker settings, eV": -0.01, "the path's highest hop that moves the guest": {"in which": "the guest moves 3.94 Å", "its top over the lowest pair, eV": {"r²SCAN": 0.75, "PBEsol": 0.71, "RPBE": 0.63, "optB86b-vdW": 0.67}}, "directions": "That barrier is for travel in all three dimensions.", "agreement": "r²SCAN, PBEsol, RPBE and optB86b-vdW put the migration barrier from 0.62 to 0.75 eV, a spread of 17% of r²SCAN's value."}, "rates": {"about": "Each is log₁₀ of a rate in s⁻¹, as ν exp(−E/kT) with that functional's energy. ν is 1.5 THz, the frequency in a sine-shaped well of the limiting hop's r²SCAN height, length and mass. That leaves out the entropy and the number of equivalent hops, which can add two or more decades, and an error of 0.1 eV is 0.75 decades at 400 °C.", "one pair's passages over the highest saddle": {"100 °C": {"r²SCAN": 2.0, "PBEsol": 2.7, "RPBE": 3.8, "optB86b-vdW": 3.2}, "400 °C": {"r²SCAN": 6.5, "PBEsol": 6.9, "RPBE": 7.5, "optB86b-vdW": 7.2}, "800 °C": {"r²SCAN": 8.6, "PBEsol": 8.9, "RPBE": 9.3, "optB86b-vdW": 9.0}}, "one guest atom's, with equilibrium vacancies": {"100 °C": {"r²SCAN": -26.1, "PBEsol": -24.6, "RPBE": -21.9, "optB86b-vdW": -23.6}, "400 °C": {"r²SCAN": -9.0, "PBEsol": -8.2, "RPBE": -6.7, "optB86b-vdW": -7.7}, "800 °C": {"r²SCAN": -1.1, "PBEsol": -0.6, "RPBE": 0.3, "optB86b-vdW": -0.3}}}, "the lowest form, in r²SCAN": {"form": "The guest is on a site of Ti, 0.43 Å from its centre. Empty site: Ti (3.1 Å from the guest).", "guest's nearest atoms' distances, Å": {"Ti": [2.62, 2.62, 2.66, 2.67, 2.76, 2.77, 3.06, 3.06, 3.07, 3.08, 3.09]}, "guest's moment, μB": -0.02, "relaxation volume, Å³": -11.9, "atoms around the guest (x y z from it, Å)": "Ti -2.61 -0.20 -0.02; Ti -1.13 2.36 -0.01; Ti -0.91 -1.18 2.21; Ti 0.57 1.38 2.21; Ti 0.41 1.46 -2.31; Ti -1.06 -1.09 -2.31; Ti -1.12 -2.85 -0.04; Ti 1.91 2.39 -0.04; Ti 3.06 -0.13 0.14; Ti 1.65 -2.60 0.12; Ti 1.81 -1.04 -2.28"}, "the highest saddle, in r²SCAN": {"on a hop in which": "the guest moves 3.94 Å", "guest's nearest atoms' distances, Å": {"Ti": [2.33, 2.73, 2.73, 2.84, 3.01, 3.02, 3.02, 3.03]}, "guest's moment, μB": 0.0, "relaxation volume, Å³": -12.3, "atoms around the guest (x y z from it, Å)": "Ti 0.00 2.33 0.00; Ti 0.01 -1.33 2.38; Ti 0.01 -1.33 -2.38; Ti 0.01 -2.84 0.00; Ti -1.46 1.26 2.32; Ti -1.46 1.26 -2.32; Ti 1.47 1.26 2.32; Ti 1.47 1.26 -2.32"}, "path": {"about": "Energies here are r²SCAN's with the quicker settings, over form A, which is the lowest with the final ones. These hops can be repeated without end, and each round advances the guest by 2.54 Å along [2 1 0] on average.", "forms": {"A": {"energy, eV": 0.0, "form": "The guest is on a site of Ti, 0.43 Å from its centre. Empty site: Ti (3.1 Å from the guest)."}, "B": {"energy, eV": 0.02, "form": "The guest is on a site of Ti, 0.58 Å from its centre. Empty site: Ti (3.4 Å from the guest)."}}, "hops": [{"from": "A", "to": "B", "in which": "an atom of Ti moves 2.4 Å", "top, eV": 0.23}, {"from": "B", "to": "B", "in which": "the guest moves 3.94 Å", "top, eV": 0.76}, {"from": "B", "to": "A", "in which": "an atom of Ti moves 2.4 Å", "top, eV": 0.23}, {"from": "A", "to": "A", "in which": "an atom of Ti moves 2.58 Å", "top, eV": 0.17}]}, "notes_on_the_results": {"doubts": ["The search stopped with hops still untried that might give a lower path."]}, "run_times": ["r²SCAN relaxation of the perfect supercell, in our DFT code (96 atoms): 96 s on 16 vCPUs (AMD EPYC).", "r²SCAN single points at the full cutoff, on the fine mesh with a search for lower electronic states, and on the coarse mesh, in our DFT code, 2 runs (95 to 96 atoms): 703 to 954 s each on 16 vCPUs (AMD EPYC).", "single points in PBEsol, RPBE, optB86b-vdW, in our DFT code, 2 runs (95 to 96 atoms): 150 to 159 s each on 8 vCPUs (AMD EPYC).", "relaxations of a reference crystal or molecule in each functional, in our DFT code, 4 runs (1 to 2 atoms): 6 to 13 s each on 8 vCPUs (AMD EPYC).", "a search for forms and paths with the learned potential PET-OMat-S 1.0, which only proposes structures (95 atoms): 228 s on 8 vCPUs (AMD EPYC).", "a stretch of the search for the lowest path, which is many r²SCAN relaxations and elastic bands, in our DFT code (95 atoms): 1,949 s on one H100.", "r²SCAN single points at the full cutoff, on the fine mesh with a search for lower electronic states, and on the coarse mesh, in our DFT code, 5 runs (95 to 96 atoms): 44 to 100 s each on one H100.", "single points in PBEsol, RPBE, optB86b-vdW, in our DFT code, 2 runs (95 to 96 atoms): 11 to 83 s each on one H100.", "a search for single sites' forms with the learned potential PET-OMat-S 1.0, which only proposes structures, 2 runs (95 to 96 atoms): 73 to 112 s each on 4 vCPUs (AMD EPYC).", "r²SCAN relaxations of one site, in our DFT code, 2 runs (95 to 96 atoms): 255 to 283 s each on 8 vCPUs (AMD EPYC, Intel Xeon 6975P-C)."]}